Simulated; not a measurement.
{"formula": "Ti3N", "space_group": "P6_322", "property": "surface energy and work function", "of": {"face": "(1 0 -1 0)", "terminations": ["Ti2N, with Ti2N at 1.40 Å beneath it as cut", "2 Ti, with Ti2N at 1.52 Å beneath it as cut"]}, "method": {"name": "r²SCAN on a slab", "program": "dft", "known_error": "In our r²SCAN tests, work functions were 0.2 eV too low on average and up to 0.7 (37 faces of 16 crystals), and five elements' mean surface energies within 21% of measurement; compounds' are untested."}, "notes": ["The surface stress is rough: in our test on one face of a metal, it went from 0.8 to 1.9 N/m with the mesh and the thickness.", "The cut breaks 48.4 Ti–Ti (2.91 to 3.08 Å) and 8.1 Ti–N (2.07 Å) bonds per nm², for the two new faces together.", "The slab's two sides differ, so its energy and stress are their means, and any pair of numbers is in the order of the terminations.", "The slab is bare and stoichiometric. A learned potential (PET-OMat) chose its cut and starting positions, from which r²SCAN relaxed it, with its middle held. A reconstruction may have been missed, and no other thickness was tried."], "structure": {"cell": {"a": 5.135, "c": 4.826}, "sites": [["Ti", "6g", 0.3466, 0, 0], ["N", "2c", "1/3", "2/3", 0.25]], "relaxed_in": "r²SCAN", "starting_structure": "a calculated one from the Alexandria database", "slab": {"atoms": 24, "thickness_A": 13.3, "surface_cell": {"a": 4.83, "b": 5.14, "gamma": 90.0}}}, "values": {"mean_surface_energy_J_per_m2": 2.39, "work_function_eV": [3.23, 3.31], "mean_tensile_surface_stress_averaged_over_directions_N_per_m": 1.7, "outer_atoms_move_out_from_slab_middle_A": [{"N": -0.17, "Ti": -0.08}, {"Ti": -0.08}]}, "ground_state": {"method": "r²SCAN", "program": "dft", "energy_above_hull_meV_per_atom": 14, "magnetic_order": "none"}, "run_times": {"this_property": ["The learned potential PET-OMat, first guess at the structure, which DFT may not use (8 atoms): 13 s on 4 vCPUs (AMD EPYC).", "The learned potential PET-OMat, screening and relaxations of candidate slabs, 3 runs (at most 112 atoms): from 44 s (1 face) to 2.8 min (12 faces) on 16 vCPUs (AMD EPYC), summing to 4.4 min.", "r²SCAN relaxation in a fixed cell, 5 runs (cell with vacuum): from 24 s (24 atoms, 64 k-points, 5 steps) to 5.2 min (80 atoms, 18 k-points, 7 steps) on 16 vCPUs (AMD EPYC), summing to 10 min.", "r²SCAN single point, 7 runs: from 25 s (24 atoms, 121 k-points, cell with vacuum) to 4.5 min (80 atoms, 32 k-points, cell with vacuum) on 16 vCPUs (AMD EPYC), summing to 11 min.", "r²SCAN single point, 3 runs (8 atoms): from 24 s (1,694 k-points) to 88 s (1,980 k-points) on 4 vCPUs (AMD EPYC), summing to 3.2 min.", "Together these used 7.1 vCPU-hours.", "These runs were for 5 cuts of its faces together."]}}